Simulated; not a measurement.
{"formula": "Ti5VC6", "space_group": "C2/m", "property": "phonon spectrum", "method": {"name": "harmonic phonons by finite displacements in r²SCAN", "program": "The DFT code for the forces and phonopy 4.13 for the interpolation, with our own scripts for the force constants and sums", "known_error": "In our tests on crystals that r²SCAN makes metals without moments, the entropy at 298 K was typically 2% from the measured one and at worst 13% too low (13 crystals), the highest optical frequency at Γ, without any longitudinal shift, typically 4% and at worst 14% (14), and the zone's boundary wasn't tested."}, "notes": ["The force constants are from frozen waves at 6 distinct wavevectors, on a superlattice that is at least 10 Å across.", "The electrons are smeared by 0.15 eV, which weakens any anomaly that comes from the Fermi surface.", "The sums over the modes are given whether or not the crystal survives to each temperature, and leave out anharmonicity, thermal expansion and the electrons' part.", "The k-points can move a metal's low modes far: in our tests a denser mesh raised one by half in one metal, and made a large imaginary one real in another.", "An instability that the Fermi surface causes between the calculated wavevectors could be missed, as could a weak one to a uniform strain.", "The Debye temperature is that of a Debye spectrum with the same mean frequency, and can lie far from the usual one, which rests on the sound waves.", "The dispersion's lines are in the reciprocal axes of the conventional cell, and run from Γ up to the wave that doubles the primitive cell. A point with * is interpolated, which is least sure for the lowest branches, and can make a real mode imaginary.", "Wavevectors q are in the reciprocal axes of the conventional cell. After ≡ comes the shortest equivalent one."], "values": {"has_imaginary_modes": false, "highest_frequency_cm-1": 750, "optical_frequencies_at_gamma_cm-1": [217, 234, 238, 277, 279, 293, 309, 311, 318, 340, 380, 385, 387, 392, 459, 520, 522, 522, 556, 568, 599, 601, 602, 602, 603, 605, 607, 617, 675, 682, 683, 695, 749], "frequencies_at_zone_boundary_cm-1": {"q = (1, 0, 0) ≡ (0, 1, 0)": [145, 185, 196, 202, 222, 242, 265, 280, 294, 302, 306, 317, 321, 324, 349, 382, 392, 459, 503, 515, 533, 550, 570, 571, 583, 596, 597, 604, 608, 611, 618, 634, 661, 680, 688, 750], "q = (0, 0, 1/2)": [155, 157, 179, 180, 216, 269, 280, 286, 300, 301, 306, 309, 329, 334, 379, 385, 387, 392, 512, 516, 540, 547, 573, 587, 592, 600, 604, 604, 606, 613, 622, 644, 681, 682, 690, 694], "q = (1/2, 1/2, 0)": [162, 193, 197, 209, 226, 264, 274, 279, 295, 297, 298, 310, 322, 329, 377, 379, 388, 394, 501, 532, 539, 542, 563, 576, 586, 588, 594, 613, 618, 621, 640, 668, 676, 678, 684, 685], "q = (1/2, 1/2, 1/2)": [182, 202, 213, 216, 228, 248, 262, 267, 270, 289, 294, 299, 332, 347, 350, 373, 382, 459, 493, 505, 532, 542, 565, 570, 575, 578, 588, 594, 608, 615, 625, 656, 676, 679, 690, 750], "q = (1, 0, 1/2) ≡ (0, 1, 1/2)": [187, 209, 227, 237, 240, 252, 256, 262, 263, 284, 285, 295, 350, 359, 365, 369, 376, 392, 504, 510, 543, 548, 554, 566, 577, 583, 588, 606, 608, 620, 646, 668, 675, 685, 686, 689]}, "dispersion_cm-1": {"(ζ, 0, 0)": {"ζ = 0": [0, 0, 0, 217, 234, 238, 277, 279, 293, 309, 311, 318, 340, 380, 385, 387, 392, 459, 520, 522, 522, 556, 568, 599, 601, 602, 603, 603, 605, 607, 617, 675, 682, 683, 695, 749], "ζ = 1/2*": [165, 180, 214, 223, 225, 253, 261, 268, 292, 299, 308, 313, 323, 354, 358, 378, 389, 390, 511, 520, 533, 550, 566, 574, 590, 597, 602, 604, 606, 617, 636, 667, 675, 682, 686, 691], "ζ = 1": [145, 185, 196, 202, 222, 242, 265, 280, 294, 302, 306, 317, 321, 324, 349, 382, 392, 459, 503, 515, 533, 550, 570, 571, 583, 596, 597, 604, 608, 611, 618, 634, 661, 680, 688, 750]}, "(0, ζ, 0)": {"ζ = 0": [0, 0, 0, 217, 234, 238, 277, 279, 293, 309, 311, 318, 340, 380, 385, 387, 392, 459, 520, 522, 522, 556, 568, 599, 601, 602, 603, 603, 605, 607, 617, 675, 682, 683, 695, 749], "ζ = 1/2*": [106, 107, 173, 199, 238, 241, 261, 274, 276, 288, 323, 324, 338, 342, 355, 390, 436, 438, 512, 519, 544, 550, 568, 584, 587, 600, 602, 606, 607, 611, 613, 619, 662, 700, 724, 732], "ζ = 1": [145, 185, 196, 202, 222, 242, 265, 280, 294, 302, 306, 317, 321, 324, 349, 382, 392, 459, 503, 515, 533, 550, 570, 571, 583, 596, 597, 604, 608, 611, 618, 634, 661, 680, 688, 750]}, "(0, 0, ζ)": {"ζ = 0": [0, 0, 0, 217, 234, 238, 277, 279, 293, 309, 311, 318, 340, 380, 385, 387, 392, 459, 520, 522, 522, 556, 568, 599, 601, 602, 603, 603, 605, 607, 617, 675, 682, 683, 695, 749], "ζ = 1/4*": [95, 97, 153, 214, 216, 231, 276, 277, 293, 296, 318, 325, 328, 378, 388, 389, 391, 413, 516, 517, 541, 554, 557, 592, 596, 601, 601, 605, 606, 611, 611, 672, 681, 682, 694, 720], "ζ = 1/2": [155, 157, 179, 180, 216, 269, 280, 286, 300, 301, 306, 309, 329, 334, 379, 385, 387, 392, 512, 516, 540, 547, 573, 587, 592, 600, 604, 604, 606, 613, 622, 644, 681, 682, 690, 694]}}, "density_of_states": {"bin_width_cm-1": 40, "percent_of_modes": [0, 0, 1, 2, 4, 8, 9, 10, 6, 7, 3, 0, 5, 6, 13, 12, 6, 6, 2]}, "mean_frequency_cm-1": 446, "mean_frequency_by_element_cm-1": {"Ti": 308, "V": 244, "C": 595}, "debye_temperature_of_the_mean_frequency_K": 856, "widest_gap_cm-1": 27, "branch_groups": [{"branches": 18, "range_cm-1": [0, 459], "kinetic_energy_percent": {"Ti": 81, "V": 16}}, {"branches": 18, "range_cm-1": [486, 750], "kinetic_energy_percent": {"C": 97}}], "zero_point_energy_meV_per_atom": 83.0, "vibrational_free_energy_meV_per_atom": {"50 K": 83, "100 K": 83, "200 K": 78, "298 K": 68, "600 K": 5, "1000 K": -133}, "vibrational_entropy_J_per_K_mol_atoms": {"50 K": 0.2, "100 K": 1.6, "200 K": 6.9, "298 K": 12.8, "600 K": 26.8, "1000 K": 38.8}, "isochoric_heat_capacity_J_per_K_mol_atoms": {"50 K": 0.6, "100 K": 4.1, "200 K": 12.0, "298 K": 17.0, "600 K": 22.4, "1000 K": 24.0}, "isochoric_specific_heat_at_298_K_J_per_g_K": 0.563, "mean_on_site_force_constant_N_per_m": {"Ti": 290, "V": 200, "C": 256}, "rms_displacement_along_one_axis_at_298_K_Å": {"Ti": 0.05, "V": 0.059, "C": 0.057}, "rms_displacement_along_one_axis_at_0_K_Å": {"Ti": 0.035, "V": 0.039, "C": 0.05}, "rms_displacement_by_axis_at_298_K_Å": {"Ti": {"a": 0.05, "b": 0.05, "c": 0.049}, "V": {"a": 0.059, "b": 0.059, "c": 0.059}, "C": {"a": 0.057, "b": 0.057, "c": 0.057}}}, "structure": {"cell": {"a": 5.259, "b": 9.108, "c": 5.26, "beta": 109.47}, "sites": [["Ti", "2a", 0, 0, 0], ["Ti", "4g", 0, 0.333, 0], ["Ti", "4h", 0, 0.1665, 0.5], ["V", "2d", 0, 0.5, 0.5], ["C", "4i", 0.2537, 0, 0.7474], ["C", "8j", 0.2466, 0.3356, 0.7465]], "relaxed_in": "r²SCAN", "starting_structure": "a calculated one from the Alexandria database"}, "ground_state": {"method": "r²SCAN", "program": "dft", "energy_above_hull_meV_per_atom": 6, "magnetic_order": "none"}, "notes_on_the_results": {"notes": ["The zone's boundary is listed only where a wave doubles the cell. The softest mode there has 56% of its kinetic energy on V and 39% on Ti. V moves furthest."]}, "run_times": {"this_property": ["r²SCAN single point, 93 runs: from 42 s (12 atoms, 768 k-points) to 20 min (24 atoms, 384 k-points) on 4 vCPUs, summing to 7.3 h.", "r²SCAN single point, 4 runs: from 32 s (12 atoms, 768 k-points) to 94 s (24 atoms, 384 k-points) on 16 vCPUs (AMD EPYC), summing to 4.2 min.", "r²SCAN single point, 2 runs (24 atoms, 384 k-points): 5 s each on one H100 GPU.", "phonopy, phonon spectrum and thermal properties from given force constants (12 atoms): 3 s on 4 vCPUs (AMD EPYC).", "phonopy, phonon density of states from given force constants (12 atoms): 1 s on 4 vCPUs (AMD EPYC).", "phonopy, phonon dispersion from given force constants (12 atoms): 2 s on 4 vCPUs (AMD EPYC).", "Together these used 30 vCPU-hours and 10 s of an H100."]}}